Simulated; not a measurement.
{"material": "amorphous Si₃₉B₃₅Al₂₆ oxynitride with 38% N", "family": "silicate glasses and oxynitrides", "design": {"base": "Si", "second": "Al", "second_percent": 26, "third": "B", "third_percent": 35, "fourth": null, "fourth_percent": 0, "nitrogen": 38}, "nominal_atomic_percent": {"Al": 10.72, "B": 14.44, "N": 22.33, "O": 36.43, "Si": 16.09}, "method": "The learned potential PET-MAD-S 1.6 cooled 6 melts of about 97 atoms (starting temperature 3900 to 4300 K) at 110 to 120 K/ps, with its pressure corrected to DFT's, to 45% of their starting temperature, and then to 300 K in a few ps. r²SCAN+rVV10 then relaxed each glass's atoms and volume at 0 K. Springs kept the hot anions from pairing. So fast a quench leaves more disorder than a real glass has, and the composition may really crystallise or unmix. VASP then calculated the cells in r²SCAN+rVV10 at one k-point, without spin. A cell counts as relaxed if no force is over 0.15 eV/Å. A learned potential proposes how the ions follow a strain or a field, and directions in which it slides are pinned. That can leave one cell's modulus a fifth too high. The moduli are Voigt's averages, an upper bound. Neighbours are counted within 1.32 times the cation's usual distance to its three nearest anions, and their means are over the cations. The mean bond length averages each kind of bond's median. The formation energy is from the elements' crystals and molecules, whose runs had their own cutoff and k-meshes, with no correction. The electrons' responses are plain r²SCAN's. The spectrum is of independent electrons on a finer mesh, with the empty bands raised by HSE06's shift. Tauc's line is fitted where α is 30,000 to 200,000 per cm, and no gap is given where it ends well below the cells' lowest transitions. The index is at 633 nm, from ε∞ in a finite field, with that spectrum's dispersion.", "check_against_measurements": {"summary": "Against measurements on dense films and bulk glasses of oxides and oxynitrides, this method's mean error, and its root-mean-square error in a change, were: density 1% low and 5% (45 cases); Young's modulus 18% low and 21% (29 cases); index 1% high and 3% (34 cases); dielectric constant κ 3% low and 37% (76 cases); Tauc gap 13% low and 23% (31 cases, and 1 with no value). Over amorphous materials of all sorts, they were 1% high and 2% for 50 bond lengths, and 1% high and 13% for 53 coordination numbers. No formation energy or thermal conductivity was compared.", "properties": {"density": {"bar": "met", "least_change_taken_as_resolved": "12%"}, "Young's modulus": {"bar": "missed, with an error in a change of 21% (23% among films), against a bar of 11% and 64% for predicting no change", "least_change_taken_as_resolved": "26%"}, "refractive index": {"bar": "missed, with an error in a change of 4.1% among films, against a bar of 3.5% and 19% for predicting no change", "least_change_taken_as_resolved": "7%"}, "dielectric constant κ": {"bar": "missed, with an error in a change of 37% (45% among films), against a bar of 15% and 90% for predicting no change", "least_change_taken_as_resolved": "57%"}, "Tauc gap": {"bar": "missed, with an error in a change of 23%, against a bar of 9% and 39% for predicting no change", "least_change_taken_as_resolved": "26%"}, "mean bond length": {"bar": "missed, with an error in a change of 2.7% among films, against a bar of 2% and 22% for predicting no change", "least_change_taken_as_resolved": "4%"}, "mean coordination number": {"bar": "missed, with an error in a change of 13% (15% among films), against a bar of 10% and 69% for predicting no change", "least_change_taken_as_resolved": "17%"}}}, "caution": "Some of these results are doubtful; see the notes after them.", "density_g_per_cm3": {"mean": 2.581, "standard_error": 0.034, "cells": 6}, "youngs_modulus_gpa": {"mean": 119.439, "standard_error": 3.833, "cells": 6}, "refractive_index": {"mean": 1.706, "standard_error": 0.003, "cells": 4}, "static_dielectric_constant": {"mean": 6.281, "standard_error": 0.254, "cells": 4}, "tauc_gap_ev": {"mean": 5.261, "standard_error": 0.091, "cells": 4}, "mean_coordination": {"mean": 3.704, "standard_error": 0.026, "cells": 6}, "mean_bond_length_angstrom": {"mean": 1.646, "standard_error": 0.002, "cells": 6}, "formation_energy_ev_per_atom": {"mean": -2.113, "standard_error": 0.013, "cells": 6}, "reuss_lower_bound_on_youngs_modulus_gpa": 104.992, "neighbours": {"Al": {"N": {"number": 1.548, "median_distance_angstrom": 1.861}, "O": {"number": 2.694, "median_distance_angstrom": 1.812}}, "B": {"N": {"number": 1.667, "median_distance_angstrom": 1.444}, "O": {"number": 1.31, "median_distance_angstrom": 1.381}}, "N": {"Al": {"number": 0.738, "median_distance_angstrom": 1.861}, "B": {"number": 1.077, "median_distance_angstrom": 1.444}, "Si": {"number": 1.269, "median_distance_angstrom": 1.72}}, "O": {"Al": {"number": 0.788, "median_distance_angstrom": 1.812}, "B": {"number": 0.519, "median_distance_angstrom": 1.381}, "Si": {"number": 0.995, "median_distance_angstrom": 1.631}}, "Si": {"N": {"number": 1.755, "median_distance_angstrom": 1.72}, "O": {"number": 2.245, "median_distance_angstrom": 1.631}}}, "spectrum": {"note": "Near and below the gap it includes the defect states that so fast a quench leaves.", "photon_energy_ev": [4.3, 4.8, 5.3, 5.8, 6.3, 6.8, 7.3, 7.8, 8.3], "epsilon_2": [0.0, 0.004, 0.03, 0.118, 0.293, 0.623, 0.918, 1.484, 1.73]}, "notes_on_the_results": {"known_limit": "Over the 6 cells of amorphous Si₃₉B₃₅Al₂₆ oxynitride with 38% N, 5 of the 84 B atoms have only two neighbours. The learned potential's fast quench often leaves such atoms, so boron's coordination here, and the properties that depend on it, needn't be a real glass's.", "remarks": ["HSE06's highest filled and lowest empty levels at Γ, which may be a defect's, lie 4.80, 5.11, 4.92, 4.75 eV apart in the cells. It puts the six levels on each side of the gap 0.95 eV further apart, on average, than r²SCAN does.", "Tauc's line is fitted to the cells' mean r²SCAN spectrum of independent electrons, raised by that much, where α is 30,000 to 200,000 cm⁻¹. α first reaches 10,000 cm⁻¹ at 5.55 eV and 100,000 cm⁻¹ at 6.65 eV.", "The cells' own indices are 1.715, 1.698, 1.706, 1.705, and those cells' mean density is 2.539 g/cm³."]}, "run_times": ["melt and quench on the learned potential PET-MAD-S 1.6 (with VASP's single points, to correct its pressure), 6 runs (97 atoms): 2,641 to 3,030 s each on 4 vCPUs (Intel Xeon).", "r²SCAN+rVV10 relaxation in VASP, 6 runs (97 atoms): 181 to 498 s each on 16 vCPUs (AMD EPYC, Intel Xeon).", "r²SCAN response to a field in VASP, 4 runs (97 atoms): 678 to 1,167 s each on 16 vCPUs (AMD EPYC, Intel Xeon).", "r²SCAN+rVV10 force constants in VASP, 4 runs (97 atoms): 497 to 1,034 s each on 16 vCPUs (AMD EPYC).", "r²SCAN+rVV10 elastic constants in VASP, 6 runs (97 atoms): 562 to 847 s each on 16 vCPUs (AMD EPYC, Intel Xeon).", "HSE06 levels in VASP, 4 runs (97 atoms): 65 to 126 s each on 16 vCPUs (AMD EPYC, Intel Xeon).", "r²SCAN optical spectrum in VASP, 4 runs (97 atoms): 298 to 647 s each on 16 vCPUs (AMD EPYC)."]}